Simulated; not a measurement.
{"formula": "TiSn7O16", "space_group": "Immm", "property": "electric field gradients and quadrupole couplings", "method": {"name": "r²SCAN", "program": "dft", "known_error": "In our tests on 74 crystals, 83 quadrupole couplings of various elements lay typically 10% from the measured ones, and within 25% four times in five, though small ones can be far off."}, "notes": ["The gradients are for atoms at rest. Vzz is the tensor's principal value of largest size. A coupling is the size of eQVzz/h, for the isotope's tabulated quadrupole moment Q (Stone, IAEA, INDC(NDS)-0833, 2021). A site's number counts its element's sites in the structure's order.", "Spin–orbit coupling is left out, which can move the gradients at and beside Sn. In our tests it moved some heavy elements' by next to nothing, and Bi's in Bi₂Se₃ by over half.", "The remaining notes are on the crystal's structure and ground state.", "The gap in r²SCAN is typically 20 to 30% too narrow, by our tests."], "values": {"sites": {"Ti": {"Vzz_1e21_V_per_m2": -2.48, "asymmetry": 0.74, "Vzz_axis": "along c", "isotope": "49Ti", "quadrupole_coupling_size_MHz": 14.8, "highest_NQR_line_MHz": 2.99}, "Sn1": {"Vzz_1e21_V_per_m2": 6.07, "asymmetry": 0.35}, "Sn2": {"Vzz_1e21_V_per_m2": 5.84, "asymmetry": 0.33}, "Sn3": {"Vzz_1e21_V_per_m2": 5.21, "asymmetry": 0.45}, "Sn4": {"Vzz_1e21_V_per_m2": -5.52, "asymmetry": 0.5}, "O1": {"Vzz_1e21_V_per_m2": -8.32, "asymmetry": 0.16, "isotope": "17O", "quadrupole_coupling_size_MHz": 5.15, "highest_NQR_line_MHz": 1.54}, "O2": {"Vzz_1e21_V_per_m2": -10.8, "asymmetry": 0.14, "isotope": "17O", "quadrupole_coupling_size_MHz": 6.68, "highest_NQR_line_MHz": 2.0}, "O3": {"Vzz_1e21_V_per_m2": -7.45, "asymmetry": 0.54, "isotope": "17O", "quadrupole_coupling_size_MHz": 4.61, "highest_NQR_line_MHz": 1.32}, "O4": {"Vzz_1e21_V_per_m2": -10.4, "asymmetry": 0.11, "isotope": "17O", "quadrupole_coupling_size_MHz": 6.46, "highest_NQR_line_MHz": 1.93}, "O5": {"Vzz_1e21_V_per_m2": -10.3, "asymmetry": 0.18, "isotope": "17O", "quadrupole_coupling_size_MHz": 6.38, "highest_NQR_line_MHz": 1.9}}}, "structure": {"cell": {"a": 6.7, "b": 6.708, "c": 12.692}, "sites": [["Ti", "2a", 0, 0, 0], ["Sn", "2c", 0.5, 0.5, 0], ["Sn", "4i", 0, 0, 0.2474], ["Sn", "4j", 0.5, 0, 0.1236], ["Sn", "4j", 0.5, 0, 0.3757], ["O", "4e", 0.2988, 0, 0], ["O", "4f", 0.1955, 0.5, 0], ["O", "8l", 0, 0.1904, 0.1189], ["O", "8l", 0, 0.1944, 0.374], ["O", "8m", 0.3058, 0, 0.2499]], "relaxed_in": "r²SCAN", "starting_structure": "an ordered model of a disordered alloy, made by putting other elements into a structure from the Materials Project or the Crystallography Open Database and relaxing it with the learned potential PET-OMat"}, "ground_state": {"method": "r²SCAN", "program": "dft", "energy_above_hull_meV_per_atom": 15, "magnetic_order": "none"}, "run_times": {"this_property": ["r²SCAN single point with electric field gradients (24 atoms, 128 k-points): 23 s on 4 vCPUs (AMD EPYC)."]}}